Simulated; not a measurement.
{"formula": "BaCu8Mg2V6O26", "space_group": "Pm", "property": "magnetic ground state among collinear orders", "method": {"name": "r²SCAN+U (U = 3 eV on Cu and 1 eV on V)", "program": "dft", "known_error": "It can choose the wrong order, or give one to a crystal that really has none, and on three antiferromagnets of divalent Cu in our tests, r²SCAN with a U made the strongest coupling 1.3 to 1.9 times the measured one. Its competing phases and elements may have used any of our builds. Put on one zero, their energies agreed within 0.13 meV per atom in nine of ten, but about one magnetic run in fifty ended in another state."}, "notes": ["The moments are spins alone, and a site's is that within a sphere whose radius is about 0.4 of its atom's shortest bond.", "A label such as Cu1 counts that element's sites, in the structure's order.", "In our tests on ten oxides and oxychlorides of divalent Cu, the gap in r²SCAN with a U missed measured ones by 0.4 eV on average, and was from 1.0 too narrow to 0.4 too wide."], "caution": "Some of these results are doubtful; see the notes after them.", "structure": {"cell": {"a": 8.326, "b": 5.989, "c": 10.737, "beta": 98.27}, "sites": [["Ba", "1a", -0.0029, 0, -0.0008], ["Cu", "1a", 0.0947, 0, 0.6921], ["Cu", "1a", 0.343, 0, 0.5286], ["Cu", "1b", 0.6319, 0.5, 0.6461], ["Cu", "1b", 0.8787, 0.5, 0.4734], ["Cu", "2c", 0.3797, 0.2477, 0.8203], ["Cu", "2c", 0.5933, 0.2532, 0.3554], ["Mg", "1a", 0.2946, 0, 0.2393], ["Mg", "1b", 0.6806, 0.5, 0.9526], ["V", "1a", 0.6096, 0, 0.0834], ["V", "1a", 0.6677, 0, 0.7131], ["V", "1a", 0.9584, 0, 0.3751], ["V", "1b", 0.0138, 0.5, 0.7982], ["V", "1b", 0.3037, 0.5, 0.4624], ["V", "1b", 0.35, 0.5, 0.0919], ["O", "1a", 0.057, 0, 0.2503], ["O", "1a", 0.1046, 0, 0.5099], ["O", "1a", 0.329, 0, 0.707], ["O", "1a", 0.4475, 0, 0.972], ["O", "1a", 0.5424, 0, 0.242], ["O", "1a", 0.578, 0, 0.5601], ["O", "1a", 0.8691, 0, 0.7166], ["O", "1b", 0.1074, 0.5, 0.4704], ["O", "1b", 0.398, 0.5, 0.6156], ["O", "1b", 0.4278, 0.5, 0.935], ["O", "1b", 0.5139, 0.5, 0.2006], ["O", "1b", 0.645, 0.5, 0.4679], ["O", "1b", 0.8717, 0.5, 0.6637], ["O", "1b", 0.9128, 0.5, 0.9208], ["O", "2c", 0.1378, 0.2665, 0.8134], ["O", "2c", 0.245, 0.2638, 0.1111], ["O", "2c", 0.3557, 0.2498, 0.3886], ["O", "2c", 0.6173, 0.2482, 0.7878], ["O", "2c", 0.7249, 0.2223, 0.0595], ["O", "2c", 0.8308, 0.2248, 0.3683]], "relaxed_in": "r²SCAN+U (U = 3 eV on Cu and 1 eV on V)", "starting_structure": "a calculated one from the Materials Project"}, "values": {"magnetic_order": "ferrimagnetic", "kind_of_order_is_decided_in_this_method": true, "net_moment_μB_per_formula_unit": 0.0, "site_moments_μB": {"Cu1": 0.71, "Cu2": -0.69, "Cu3": 0.68, "Cu4": -0.71, "Cu5": 0.7, "Cu6": -0.7, "V3": -0.03, "O3": 0.2, "O5": -0.1, "O6": -0.06, "O7": 0.03, "O9": 0.07, "O10": 0.1, "O12": -0.19, "O15": 0.06, "O17": -0.06, "O18": 0.06, "O20": -0.07}, "list_of_orders": [{"order": "spins opposed in none of the Cu1–Cu2 pairs at 2.89 Å, none of the Cu4–Cu6 pairs at 2.93 Å, all of the Cu3–Cu4 pairs at 2.95 Å, all of the Cu1–Cu4 pairs at 4.07 Å and none of the Cu5–Cu6 pairs at 5.77 Å", "energy_meV_per_magnetic_atom": -9.0}, {"order": "spins opposed in none of the Cu1–Cu2 pairs at 2.89 Å, none of the Cu4–Cu6 pairs at 2.93 Å, all of the Cu3–Cu4 pairs at 2.95 Å, all of the Cu1–Cu4 pairs at 4.07 Å and all of the Cu5–Cu6 pairs at 5.77 Å", "energy_meV_per_magnetic_atom": -9.0}, {"order": "the ground state's order (spins opposed in all of the Cu1–Cu2 pairs at 2.89 Å, none of the Cu4–Cu6 pairs at 2.93 Å, all of the Cu3–Cu4 pairs at 2.95 Å, all of the Cu1–Cu4 pairs at 4.07 Å and all of the Cu5–Cu6 pairs at 5.77 Å)", "energy_meV_per_magnetic_atom": -8.9}, {"order": "parallel spins", "energy_meV_per_magnetic_atom": 0}]}, "ground_state": {"method": "r²SCAN+U", "program": "dft", "energy_above_hull_meV_per_atom": 14}, "notes_on_the_results": {"notes": ["By their coarse meshes of k-points, the list's energies can be several meV off.", "Its opposed Cu moments are equal, as in an antiferromagnet, and it counts as ferrimagnetic only because no symmetry relates their sites. Spins are opposed in all of the Cu1–Cu2 pairs at 2.90 Å and in none of the Cu4–Cu6 pairs at 2.93 Å.", "This is the lowest state found from 62 collinear starts. The list's distances and energies, per Cu, are from rougher runs with fewer k-points, on the structure relaxed from parallel spins. With the two compared states relaxed and with the full k-points, this state lies 9.5 meV per Cu below parallel spins. The order that is lowest in the list has no final run to set against this one, so the pattern of the opposed spins is in doubt. The list leaves out further states, from −8.9 up.", "The electrons with a U may settle in several states, and this is the lowest that a search found in this cell."]}}